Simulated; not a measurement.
{"formula": "Pd6B", "space_group": "Fddd", "property": "relaxed structure and formation energy", "method": {"name": "r²SCAN", "program": "dft", "known_error": "On alloys and other crystals with few anions or none in our tests, it missed measured formation enthalpies by 0.05 eV per atom and volumes by 1.5% on average. Its competing phases and elements may have used one too. Put on one zero, their energies agreed within 0.13 meV per atom in nine of ten, but about one magnetic run in fifty ended in another state."}, "notes": ["A learned potential took the relaxation's first steps, and DFT finished it. No distortion of lower symmetry was looked for, except any that an order of spins or orbitals brings, so the crystal may be unstable against one.", "The hull is built from a list of measured and predicted phases of these elements, in the same method. Most of those were relaxed by a learned potential and then loosely by DFT, which in a few left the potential's cell as it was.", "In our tests the cohesive energies of 22 transition metals missed by 0.4 eV per atom on average, and a compound carries its elements' errors in proportion.", "The states at the Fermi level are averaged over about 0.1 eV.", "A label such as Pd1 counts that element's sites, in the structure's order.", "The relaxed crystal is itself among the listed phases, one from the Materials Project."], "caution": "Some of these results are doubtful; see the notes after them.", "values": {"formation_energy_eV_per_atom": -0.2, "energy_above_hull_meV_per_atom": 0, "cohesive_energy_eV_per_atom": 4.6, "band_gap_eV": 0.0, "states_at_fermi_level_per_eV_per_atom": 0.53, "unenhanced_sommerfeld_coefficient_mJ_per_K2_per_mol_of_atoms": 1.24, "density_g_per_cm3": 11.0, "volume_Å3_per_atom": 14.01, "magnetic_order": "none", "dimensions_of_bonding": 3, "is_polar": false, "nearest_neighbours_Å": {"Pd–B": 2.05}, "neighbours": {"Pd1": "1 B at 2.05 Å and 12 Pd at 2.81 to 2.91 Å", "Pd2": "1 B at 2.06 Å and 12 Pd at 2.78 to 2.93 Å", "B": "6 Pd (2 at 2.05 and 4 at 2.06 Å) [BPd₆ octahedron]"}, "lowest_mixture_of_other_formulas": [{"formula": "Pd16B3", "space_group": "C2/c", "share_of_atoms": 0.905, "formation_energy_eV_per_atom": -0.217, "structure_is_from": "the Materials Project"}, {"formula": "Pd", "share_of_atoms": 0.095}], "energy_above_that_mixture_meV_per_atom": -4}, "structure": {"origin_choice": 2, "cell": {"a": 5.707, "b": 8.013, "c": 17.149}, "sites": [["Pd", "16f", 0.125, 0.3811, 0.125], ["Pd", "32h", 0.1202, 0.3747, 0.7896], ["B", "8a", 0.125, 0.125, 0.125]], "relaxed_in": "r²SCAN", "before_relaxation": {"source": "a calculated one from the Materials Project", "space_group": "Fddd", "origin_choice": 2, "cell": {"a": 5.804, "b": 8.168, "c": 17.202}, "sites": [["Pd", "16f", 0.125, 0.3795, 0.125], ["Pd", "32h", 0.1191, 0.3745, 0.7903], ["B", "8a", 0.125, 0.125, 0.125]]}}, "notes_on_the_results": {"notes": ["The formation energy is relative to fcc Pd (ferromagnetic in r²SCAN, unlike the real metal; the moments lower that metal by about 10 meV per Pd atom) and α-rhombohedral B.", "Another structure of this formula, one from the Materials Project in space group C2/c, lies 1 meV per atom below the crystal, which counts as a tie, and has nearly the same volume.", "No lower state came from starting with parallel spins."]}, "run_times": {"relaxation_and_ground_state": ["The learned potential PET-MAD, first guess at the structure, which DFT may not use (14 atoms): 12 s on 4 vCPUs (AMD EPYC).", "r²SCAN single point, 4 runs (14 atoms): from 15 s (48 k-points, spin-polarised) to 28 s (144 k-points, spin-polarised, light settings) on 4 vCPUs (AMD EPYC), summing to 84 s.", "r²SCAN single point (14 atoms, 432 k-points): 14 s on 16 vCPUs (AMD EPYC).", "r²SCAN relaxation (14 atoms, 189 k-points, 7 steps): 24 s on 16 vCPUs (AMD EPYC).", "r²SCAN single point with band energies (14 atoms, 256 k-points, bands at 188 k-points): 18 s on 16 vCPUs (AMD EPYC).", "Together these used 21 vCPU-minutes."]}}